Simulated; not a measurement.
{"formula": "CuCdPu2O8", "space_group": "Cmmm", "property": "relaxed structure and formation energy", "method": {"name": "r²SCAN", "program": "dft", "known_error": "On compounds of Pa to Cm in our tests, with or without rVV10, it missed over 50 measured formation enthalpies by 0.07 to 0.08 eV per atom and 147 volumes by 2.2% on average."}, "notes": ["A learned potential took the relaxation's first steps, and DFT finished it. No distortion of lower symmetry was looked for, except any that an order of spins or orbitals brings, so the crystal may be unstable against one.", "The values with spin–orbit coupling rest on a further run, with no atom moved and the spins started along c. All the others leave it out. With Pa to Cm we haven't tested the coupling's effect on the formation energy against measurement, and it can differ much between functionals and between programs.", "The hull is built from a list of measured and predicted phases of these elements, in the same method. Most of those were relaxed by a learned potential and then loosely by DFT, which in a few left the potential's cell as it was.", "In our tests the cohesive energies of 22 transition metals missed by 0.4 eV per atom on average, and a compound carries its elements' errors in proportion.", "In our tests the cohesive energies of Th to Cm missed by up to 1 eV per atom.", "The density takes Pu's mass number as 244.", "A label such as O1 counts that element's sites, in the structure's order.", "Our list of phases has no other structure of this formula, so none was compared.", "A partly filled 5f shell has several states in r²SCAN, and a calculation can end in one that is up to 0.1 eV per atom above the lowest, with another gap and another ranking of the magnetic orders.", "The moments on plutonium are the spins alone, without the orbital moment, which opposes the spin and is usually as large or larger. The real moments on plutonium, and their order, may be quite different, or they may vanish.", "Plutonium has no stable isotope, so this crystal is radioactive.", "r²SCAN can choose the wrong magnetic order, or give one to a crystal that really has none."], "caution": "Some of these results are doubtful; see the notes after them.", "structure": {"cell": {"a": 6.65, "b": 6.637, "c": 7.027}, "sites": [["Cu", "2a", 0, 0, 0], ["Cd", "2d", 0, 0, 0.5], ["Pu", "4l", 0, 0.5, 0.2447], ["O", "4i", 0, 0.2939, 0], ["O", "4j", 0, 0.3153, 0.5], ["O", "8o", 0.2169, 0, 0.2365]], "relaxed_in": "r²SCAN", "before_relaxation": {"source": "a calculated one from the Alexandria database", "space_group": "Cmmm", "cell": {"a": 6.771, "b": 6.835, "c": 6.948}, "sites": [["Cu", "2a", 0, 0, 0], ["Cd", "2d", 0, 0, 0.5], ["Pu", "4l", 0, 0.5, 0.2446], ["O", "4i", 0, 0.3045, 0], ["O", "4j", 0, 0.3182, 0.5], ["O", "8o", 0.2164, 0, 0.2367]]}}, "values": {"formation_energy_eV_per_atom": -2.075, "energy_above_hull_meV_per_atom": 78, "cohesive_energy_eV_per_atom": 4.92, "band_gap_eV": 0.24, "gap_is_direct": false, "least_direct_gap_eV": 0.36, "density_g_per_cm3": 8.48, "volume_Å3_per_atom": 12.92, "magnetic_order": "ferrimagnetic", "kind_of_order_is_decided_in_this_method": false, "net_moment_μB_per_formula_unit": 3.0, "formation_energy_with_spin_orbit_eV_per_atom": -2.148, "band_gap_with_spin_orbit_eV": 0.23, "dimensions_of_bonding": 3, "is_polar": false, "nearest_neighbours_Å": {"Pu–O": 1.88, "Cu–O": 1.95, "Cd–O": 2.09}, "neighbours": {"Cu": "6 O (2 at 1.95 and 4 at 2.20 Å, the nearest two 180° apart) [CuO₆ octahedron, uneven bonds, angles 82 to 98°]", "Cd": "6 O (2 at 2.09 and 4 at 2.35 Å, the nearest two 180° apart) [CdO₆ octahedron, uneven bonds, angles 76 to 104°]", "Pu": "6 O (2 at 1.88, 2 at 2.17 and 2 at 2.20 Å, the nearest two 177° apart) [PuO₆ octahedron, uneven bonds, angles 69 to 107°]", "O1": "1 Cu at 1.95 Å and 2 Pu at 2.20 Å", "O2": "1 Cd at 2.09 Å and 2 Pu at 2.17 Å", "O3": "1 Pu at 1.88 Å, 1 Cu at 2.20 Å and 1 Cd at 2.35 Å"}, "shortest_distances_of_other_pairs_Å": {"Pu–Pu": 3.44, "Cu–Cd": 3.51, "Cu–Pu": 3.74, "Cd–Pu": 3.77}, "lowest_mixture_of_other_formulas": [{"formula": "PuO2", "space_group": "Fm-3m", "share_of_atoms": 0.375, "formation_energy_eV_per_atom": -3.581, "structure_is_from": "the Materials Project"}, {"formula": "Cu2CdO4", "space_group": "I4_1/a", "share_of_atoms": 0.292, "formation_energy_eV_per_atom": -0.871, "structure_is_from": "the Materials Project"}, {"formula": "CdPuO4", "space_group": "Cmmm", "share_of_atoms": 0.25, "formation_energy_eV_per_atom": -2.216, "structure_is_by_analogy": true}, {"formula": "O2", "space_group": "C2/m", "share_of_atoms": 0.083, "formation_energy_eV_per_atom": -0.028, "structure_is_from": "the Materials Project"}], "energy_above_that_mixture_meV_per_atom": 78}, "notes_on_the_results": {"notes": ["Through its 6 O, Cu shares edges with 2 Cd, and corners with 8 Pu. Through its 6 O, Cd shares edges with 2 Cu, and corners with 8 Pu. Through its 6 O, Pu shares edges with 2 Pu, and corners with 4 Cu and 4 Cd.", "The formation energy is relative to fcc Cu, hcp Cd, distorted δ-Pu (not its usual form, antiferromagnetic in r²SCAN, unlike the real metal) and O₂ molecules.", "The magnetic order is undecided, since the lowest states are too close to rank with confidence.", "The gap depends on the order: in r²SCAN and on the same k-points, another state, with opposed spins and no net moment, has a gap that is 0.32 eV wider.", "A distortion to a lower symmetry strains the crystal by up to 0.6% and shifts atoms by up to 0.08 Å, which is averaged out in the structure that is given.", "The band gap is indirect, from a point near k = (0.58, 0.42, 0.37) to the zone-boundary point k = (1, 0, 0). Both edges of the gap belong to the majority spin. The least direct gap within one spin lies at a point near k = (1, 0, 0.25). r²SCAN puts the filled 5f levels of plutonium too high and the empty ones too low, so the real gap may be much wider than r²SCAN's, as it was by 1.5 to 2 eV in our tests of three dioxides. Here k is in the reciprocal axes of the conventional cell.", "Spin–orbit coupling changes the gap by at most a third, and on average narrows the direct gaps by under a third of the least one, so the bands are taken not to be inverted by it."]}, "run_times": {"relaxation_and_ground_state": ["The learned potential PET-OMat, first guess at the structure, which DFT may not use (12 atoms): 12 s on 4 vCPUs (AMD EPYC).", "r²SCAN single point, 9 runs: from 25 s (12 atoms, 108 k-points, light settings) to 1.8 min (24 atoms, 54 k-points, spin-polarised, light settings) on 4 vCPUs (Intel Xeon), summing to 8.8 min.", "r²SCAN single point, 27 runs (spin-polarised): from 9 s (24 atoms, 64 k-points, light settings) to 3.4 min (24 atoms, 54 k-points, light settings) on 16 vCPUs, summing to 25 min.", "r²SCAN relaxation, 4 runs (spin-polarised): from 75 s (12 atoms, 256 k-points, 10 steps) to 13 min (24 atoms, 60 k-points, 15 steps) on 16 vCPUs, summing to 19 min.", "r²SCAN single point with band energies, 2 runs (12 atoms, 240 k-points, spin-polarised): 17 s (bands at 23 k-points) and 40 s (bands at 249 k-points) on 16 vCPUs (AMD EPYC).", "r²SCAN single point with band energies (12 atoms, 72 k-points, bands at 22 k-points, spin-polarised): 1.7 min on 4 vCPUs (Intel Xeon).", "r²SCAN+SOC single point with band energies, 2 runs (12 atoms, 72 k-points): 67 s (bands at 22 k-points) and 9.2 min (with a search for the band edges over many further k-points) on 16 vCPUs.", "Together these used 15 vCPU-hours."]}}